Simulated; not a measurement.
{"material": "amorphous SiO₂/largely crystalline HfO₂ with an oxide layer of 50% B and 50% Ce", "family": "dipole layers between amorphous silica and largely crystalline hafnia", "design": {"dopant": "B", "codopant": "Ce", "share": 50}, "added_cations_1e14_per_cm2": {"B": 3.63, "Ce": 3.63}, "method": "Learned potentials made this structure. NEP89 quenched the two films, and PET-MAD relaxed them, and then, with every mass set to 25 u, melted the middle of the stack at 5000 K, held it at 3200 K for 4.5 ps, cooled it to 1400 K in 9 ps and then to 100 K, and relaxed it. r²SCAN at 500 eV (PAW, Γ point, dipole correction) then relaxed it for up to 12 steps, towards 0.12 eV/Å. Atoms tagged 0 stayed where the potentials put them, and those tagged 2 moved as one body. The undoped stacks' and crystalline oxides' values were calculated beforehand in the DFT code, with the same PAW files. A threshold shift is the vacuum step of a blank, which is the same stack with a layer of HfO₂, less this stack's.", "check_against_measurements": "This method missed its check: for six elements, differences between mean shifts were 0.32 V off, where 0.25 was allowed and predicting no change gives 0.44. That supports a large change's direction, and not its size. The other quantities are unchecked. No measured shift was compared for B. No measured shift was compared for Ce.", "limits": "There is no silicon channel, gate metal or fixed charge, and the layer was put at the interface by hand. The potentials have no explicit long-range electrostatics. PET-MAD's energies favour large dipoles more than r²SCAN's do, so it probably exaggerates differences between layers. The slab's free faces can set its gap. The melt's height is fixed by an assumed volume for each oxide, which the added thickness mostly repeats.", "note": "This is one small glass. Its step scatters from glass to glass by 0.6 to 1.2 V, depending on the layer, so only the mean of many is a prediction. A state's shares are as the DFT code divides it among the atoms, and another division would give other shares.", "zero_of_the_shifts": "The blank only adds HfO₂ to HfO₂, which should shift nothing, yet its vacuum step lies 0.26 ± 0.05 V from that of the stack with no layer, for an unknown cause. So the zero of these shifts is unsure by about that much, and those from the blank were mostly more negative than the measured ones.", "threshold_shift_of_all_cells_V": {"mean": -0.518, "standard_error": 0.064, "cells": 124, "mean_from_the_stack_with_no_layer": -0.257}, "r2SCAN": {"vacuum_step_hafnia_less_silica_eV": -1.336, "slab_gap_eV": 1.459, "highest_filled_state_shares": {"O": 0.94, "Si": 0.0, "Hf": 0.04, "Ce": 0.02, "B": 0.01}, "lowest_empty_state_shares": {"O": 0.04, "Si": 0.0, "Hf": 0.0, "Ce": 0.96, "B": 0.0}, "threshold_shift_V": 0.046, "largest_force_left_eV_per_angstrom": 0.104, "dopants": {"B": {"effective_coordination_number": 2.94, "oxygen_bond_angstrom": 1.37, "share_of_its_oxygens_on_Si": 0.25, "share_of_its_oxygens_on_Hf": 0.42}, "Ce": {"effective_coordination_number": 4.65, "oxygen_bond_angstrom": 2.199, "share_of_its_oxygens_on_Si": 0.44, "share_of_its_oxygens_on_Hf": 0.28}}, "Si_O_Si_bridges": 42, "oxygens_on_one_Si": 12, "O_O_bonds": 0}, "structure_from_the_learned_potentials": {"cell_angstrom": [10.5, 10.5, 29.0], "elements": "O Si O Si O O O Si Si Si Si O O O O O O O Si O O O O O O O O Si Si O O O Si Si Si Si O O O O O Si O Si Si O O Si O O O Si Si Si O O Si O O O O O O O O O O Si Si O O Si O O O Hf Hf O O O O Hf Hf O O Hf O O O Hf Hf O Hf O O O O O O Hf Hf Hf O Hf Hf O O O O O O O O O Hf Hf Hf O O O O Hf Hf O O O Hf O O Hf O Hf Hf O Hf O O O O Hf O O O O Ce O O O O O O O O O B B O O Ce O Ce O B Ce B O", "tags": "0001110010001000011100110010001011000011000011100001111111001111101111101221112211222212211111211122221112111111111222212222221111212121221222221111111111111111111111", "positions_angstrom": [[5.39, 8.342, 5.746], [2.246, 3.444, 5.83], [2.34, 6.485, 7.814], [2.154, 8.82, 11.53], [8.475, 4.533, 10.662], [5.504, 0.191, 11.919], [1.194, 2.421, 5.113], [0.856, 8.887, 6.329], [8.906, 3.82, 9.282], [4.861, 2.137, 6.445], [2.404, 6.354, 6.185], [0.125, 1.775, 7.438], [9.288, 0.0, 10.475], [1.341, 10.381, 5.891], [5.27, 7.155, 8.062], [6.27, 3.005, 6.457], [5.158, 4.375, 8.305], [3.447, 3.879, 10.129], [1.428, 1.478, 11.215], [5.939, 8.128, 12.825], [3.773, 2.955, 5.538], [7.704, 4.504, 8.34], [7.725, 1.698, 11.867], [4.221, 4.404, 12.722], [3.962, 6.274, 5.816], [1.108, 8.76, 7.926], [2.384, 8.145, 10.06], [6.443, 4.4, 7.309], [5.823, 9.786, 6.36], [7.312, 9.922, 5.771], [6.9, 0.425, 9.743], [1.628, 7.661, 5.59], [4.508, 6.923, 16.455], [4.818, 4.561, 14.236], [0.986, 2.712, 8.418], [5.941, 8.342, 8.917], [6.418, 5.698, 6.317], [5.719, 9.681, 7.989], [1.59, 10.37, 11.444], [10.0, 5.81, 12.108], [4.353, 1.982, 7.996], [0.433, 1.247, 5.934], [5.031, 0.62, 5.886], [8.786, 10.09, 6.324], [9.192, 0.863, 11.864], [5.178, 8.605, 10.31], [3.553, 8.964, 12.299], [1.553, 7.498, 8.828], [9.752, 8.802, 6.061], [9.444, 0.815, 5.472], [1.853, 4.984, 5.495], [3.013, 3.994, 11.717], [0.931, 6.189, 12.778], [5.099, 9.079, 11.851], [10.425, 1.912, 11.746], [2.433, 2.481, 12.005], [6.341, 1.228, 11.016], [5.54, 2.496, 10.397], [0.121, 3.906, 9.065], [8.699, 10.322, 7.939], [7.466, 7.893, 9.279], [6.419, 4.509, 14.017], [4.706, 6.04, 15.075], [0.182, 6.861, 9.41], [1.562, 1.782, 9.619], [2.088, 3.343, 7.429], [1.958, 5.192, 11.968], [8.416, 0.633, 9.253], [4.582, 3.143, 9.206], [8.646, 2.224, 9.18], [5.836, 9.095, 18.147], [5.295, 6.881, 6.46], [8.872, 0.576, 19.774], [7.768, 0.503, 23.883], [7.439, 9.254, 22.07], [4.785, 5.896, 19.73], [7.397, 0.472, 18.262], [0.81, 7.488, 20.254], [10.208, 0.508, 23.832], [4.911, 9.26, 21.874], [3.984, 3.511, 15.134], [1.907, 7.341, 18.515], [1.077, 4.003, 22.359], [2.517, 4.002, 23.885], [4.958, 7.508, 23.832], [8.913, 5.754, 23.459], [8.857, 7.493, 19.899], [7.767, 4.003, 23.887], [2.19, 2.253, 22.071], [10.275, 2.026, 19.768], [7.413, 7.484, 18.402], [0.831, 0.384, 20.306], [7.914, 3.673, 17.92], [5.723, 4.147, 20.199], [2.518, 0.502, 23.885], [2.019, 4.199, 16.348], [3.597, 3.122, 18.615], [8.007, 6.95, 16.509], [7.44, 2.255, 22.072], [3.662, 5.753, 23.46], [3.663, 9.252, 23.459], [6.327, 4.005, 22.36], [9.282, 4.235, 16.566], [9.748, 5.634, 19.8], [9.96, 9.288, 19.742], [2.19, 9.254, 22.07], [3.022, 7.305, 16.824], [5.377, 6.33, 17.742], [0.779, 2.33, 18.063], [8.916, 3.594, 19.616], [7.935, 5.558, 18.721], [0.834, 3.997, 20.207], [3.52, 7.896, 19.592], [8.697, 1.792, 17.425], [1.917, 4.006, 18.337], [1.076, 0.504, 22.359], [8.913, 2.254, 23.46], [10.208, 4.009, 23.829], [10.162, 2.261, 21.875], [0.836, 5.937, 14.363], [7.768, 7.503, 23.884], [1.077, 7.504, 22.357], [8.913, 9.253, 23.459], [2.517, 7.502, 23.883], [10.161, 9.263, 21.873], [10.161, 5.762, 21.874], [4.682, 9.454, 19.844], [8.255, 8.92, 14.565], [0.426, 5.826, 18.119], [9.944, 6.088, 15.872], [2.19, 5.752, 22.07], [4.923, 2.223, 19.684], [6.327, 7.504, 22.359], [6.239, 0.455, 20.132], [6.326, 0.503, 22.358], [6.36, 2.344, 18.248], [7.44, 5.753, 22.073], [10.208, 7.509, 23.83], [0.755, 9.081, 18.127], [3.662, 2.253, 23.461], [4.912, 2.259, 21.876], [4.957, 4.008, 23.832], [4.958, 0.505, 23.831], [4.911, 5.762, 21.875], [8.46, 4.094, 12.966], [1.968, 2.209, 15.12], [3.717, 0.566, 19.576], [6.088, 7.455, 20.182], [8.637, 8.28, 12.327], [2.904, 5.596, 19.159], [0.128, 7.942, 16.198], [0.112, 10.364, 16.189], [6.411, 0.007, 16.432], [8.474, 9.218, 18.185], [5.811, 9.387, 16.755], [8.758, 9.191, 13.349], [5.342, 8.324, 15.969], [1.21, 7.774, 12.354], [7.022, 7.229, 14.453], [8.694, 5.887, 14.283], [10.481, 1.988, 15.936], [9.331, 10.439, 13.152], [0.282, 9.155, 16.763], [8.964, 7.06, 10.575], [2.662, 3.302, 15.515], [9.367, 2.818, 14.13]]}, "structure_after_r2SCAN": {"cell_angstrom": [10.5, 10.5, 29.0], "elements": "O Si O Si O O O Si Si Si Si O O O O O O O Si O O O O O O O O Si Si O O O Si Si Si Si O O O O O Si O Si Si O O Si O O O Si Si Si O O Si O O O O O O O O O O Si Si O O Si O O O Hf Hf O O O O Hf Hf O O Hf O O O Hf Hf O Hf O O O O O O Hf Hf Hf O Hf Hf O O O O O O O O O Hf Hf Hf O O O O Hf Hf O O O Hf O O Hf O Hf Hf O Hf O O O O Hf O O O O Ce O O O O O O O O O B B O O Ce O Ce O B Ce B O", "tags": "0001110010001000011100110010001011000011000011100001111111001111101111101221112211222212211111211122221112111111111222212222221111212121221222221111111111111111111111", "positions_angstrom": [[5.39, 8.342, 5.746], [2.246, 3.444, 5.83], [2.34, 6.485, 7.814], [2.174, 8.806, 11.542], [8.491, 4.479, 10.662], [5.498, 0.196, 11.912], [1.194, 2.421, 5.113], [0.856, 8.887, 6.329], [8.907, 3.798, 9.264], [4.861, 2.137, 6.445], [2.404, 6.354, 6.185], [0.125, 1.775, 7.438], [9.33, -0.002, 10.445], [1.341, 10.381, 5.891], [5.27, 7.155, 8.062], [6.27, 3.005, 6.457], [5.158, 4.375, 8.305], [3.447, 3.84, 10.084], [1.453, 1.466, 11.199], [6.02, 8.152, 12.78], [3.773, 2.955, 5.538], [7.704, 4.504, 8.34], [7.762, 1.644, 11.867], [4.27, 4.387, 12.631], [3.962, 6.274, 5.816], [1.108, 8.76, 7.926], [2.378, 8.135, 10.068], [6.443, 4.4, 7.309], [5.823, 9.786, 6.36], [7.312, 9.922, 5.771], [6.919, 0.393, 9.76], [1.628, 7.661, 5.59], [4.691, 6.787, 16.312], [4.968, 4.428, 14.099], [0.986, 2.712, 8.418], [5.941, 8.342, 8.917], [6.418, 5.698, 6.317], [5.719, 9.681, 7.989], [1.62, 10.363, 11.449], [10.045, 5.778, 12.039], [4.353, 1.982, 7.996], [0.433, 1.247, 5.934], [5.031, 0.62, 5.886], [8.786, 10.09, 6.324], [9.236, 0.832, 11.842], [5.178, 8.598, 10.305], [3.58, 8.934, 12.304], [1.553, 7.498, 8.828], [9.752, 8.802, 6.061], [9.444, 0.815, 5.472], [1.853, 4.984, 5.495], [3.038, 3.978, 11.662], [0.974, 6.155, 12.714], [5.117, 9.083, 11.845], [10.441, 1.915, 11.711], [2.445, 2.481, 11.99], [6.358, 1.216, 11.017], [5.575, 2.489, 10.382], [0.121, 3.906, 9.065], [8.699, 10.322, 7.939], [7.47, 7.903, 9.262], [6.543, 4.272, 13.807], [4.941, 5.902, 14.937], [0.181, 6.85, 9.392], [1.569, 1.771, 9.606], [2.088, 3.343, 7.429], [2.007, 5.197, 11.878], [8.424, 0.623, 9.251], [4.603, 3.125, 9.192], [8.631, 2.215, 9.153], [6.013, 8.943, 18.02], [5.295, 6.881, 6.46], [8.989, 0.341, 19.769], [7.912, 0.326, 23.718], [7.584, 9.076, 21.904], [4.926, 5.699, 19.569], [7.589, 0.308, 18.216], [0.961, 7.293, 20.074], [10.352, 0.331, 23.667], [5.055, 9.082, 21.708], [4.165, 3.368, 15.008], [2.055, 7.19, 18.316], [1.221, 3.826, 22.193], [2.661, 3.825, 23.72], [5.102, 7.331, 23.666], [9.057, 5.576, 23.293], [8.995, 7.329, 19.789], [7.912, 3.826, 23.722], [2.334, 2.076, 21.905], [10.358, 1.843, 19.562], [7.573, 7.336, 18.305], [0.97, 0.238, 20.134], [8.057, 3.52, 17.858], [5.931, 3.977, 20.024], [2.662, 0.325, 23.719], [2.175, 3.996, 16.202], [3.811, 3.049, 18.476], [8.167, 6.842, 16.398], [7.584, 2.077, 21.906], [3.806, 5.575, 23.294], [3.807, 9.074, 23.293], [6.471, 3.828, 22.194], [9.398, 4.047, 16.465], [9.922, 5.48, 19.658], [10.128, 9.115, 19.614], [2.334, 9.076, 21.905], [3.183, 7.111, 16.635], [5.538, 6.173, 17.592], [1.029, 2.139, 17.94], [9.06, 3.484, 19.564], [8.119, 5.413, 18.563], [0.996, 3.829, 20.032], [3.65, 7.77, 19.378], [9.014, 1.66, 17.608], [2.087, 3.85, 18.203], [1.22, 0.326, 22.194], [9.058, 2.077, 23.295], [10.352, 3.831, 23.663], [10.306, 2.083, 21.709], [0.884, 5.779, 14.276], [7.912, 7.326, 23.719], [1.222, 7.326, 22.191], [9.057, 9.076, 23.294], [2.661, 7.325, 23.717], [10.306, 9.085, 21.708], [10.305, 5.585, 21.708], [4.821, 9.293, 19.683], [8.446, 8.833, 14.53], [0.576, 5.653, 17.926], [10.04, 5.95, 15.831], [2.334, 5.575, 21.905], [5.084, 2.056, 19.52], [6.471, 7.326, 22.193], [6.386, 0.288, 19.987], [6.471, 0.326, 22.193], [6.53, 2.148, 18.081], [7.584, 5.575, 21.907], [10.353, 7.331, 23.664], [0.929, 8.954, 17.99], [3.807, 2.075, 23.295], [5.056, 2.082, 21.711], [5.102, 3.83, 23.666], [5.102, 0.328, 23.665], [5.055, 5.585, 21.71], [8.626, 3.955, 12.959], [2.155, 2.025, 14.952], [3.889, 0.418, 19.371], [6.215, 7.271, 20.02], [8.714, 8.216, 12.285], [3.038, 5.465, 19.014], [0.302, 7.788, 16.091], [0.238, 10.219, 16.072], [6.657, -0.15, 16.315], [8.654, 9.058, 18.062], [6.025, 9.251, 16.634], [8.894, 9.125, 13.298], [5.513, 8.199, 15.849], [1.247, 7.756, 12.38], [7.18, 7.181, 14.331], [8.766, 5.727, 14.223], [10.69, 1.852, 15.856], [9.446, 10.372, 13.088], [0.435, 9.014, 16.642], [8.941, 6.964, 10.529], [2.838, 3.12, 15.365], [9.489, 2.597, 14.093]]}, "run_times": ["melt and quench of 2 cells with the learned potential PET-MAD, 64 runs (166 atoms): 3,548 to 6,232 s each on 4 vCPUs (AMD EPYC, Intel Xeon).", "r²SCAN relaxation, 127 runs (166 atoms): 503 to 9,206 s each on 16 vCPUs (AMD EPYC, Intel Xeon).", "HSE06 single point, 4 runs (166 atoms): 653 to 1,732 s each on 16 vCPUs (AMD EPYC, Intel Xeon)."]}